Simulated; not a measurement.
{"formula": "YMn2Si2C", "space_group": "P4/mmm", "property": "optical response and colour of a metal", "method": {"name": "r²SCAN", "program": "dft", "known_error": "In our tests on 21 metals, its reflectance near 633 nm missed the measured one by 4 percentage points in the median, but by 19 to 28 in copper, TiN and AuAl₂, and in an earlier test by 38 in VN."}, "notes": ["The spectrum is that of independent particles, without local fields or spin–orbit coupling. The free electrons' damping isn't calculated, but taken as 0.1 eV. The transitions between bands are smeared by 0.1 eV, and their lifetimes, which would smooth peaks and dips, are left out.", "A reflectance is a flat surface's at normal incidence, and the colour is that of its mirror reflection in daylight. They and ε are means over polarisations. The film is free-standing and has that mean ε, and the sunlight is AM1.5G. The sphere is far smaller than the wavelength, and a value for a range is a mean over photon energy.", "These are the figures of the magnetic order that is given, and can change much with that order. The plasma energy and colour can be far off if the moments are false. Its magnetic order, with its orbitals, has less symmetry than the structure, and so adds to any difference between polarisations. Domains, or warmth, would average that part out.", "The lowest plasmon is taken as the first energy at which ε₁ rises through zero with an ε₂ under 2, or under 5 if that zero is sharp. The strongest peak of energy loss can lie far higher. Over 8 eV ε₁ often grazes zero, so the plasmon can be many eV wide, and another zero could have counted. Its energy hasn't been tested against measurement.", "The remaining notes are on the crystal's structure and ground state.", "r²SCAN can give a metal moments that are too large, or that the real one lacks, and can choose the wrong order."], "caution": "The crystal's structure or ground state is in some doubt; see the notes after the results.", "structure": {"cell": {"a": 3.959, "c": 5.267}, "sites": [["Y", "1a", 0, 0, 0], ["Mn", "2e", 0, 0.5, 0.5], ["Si", "2h", 0.5, 0.5, 0.2213], ["C", "1b", 0, 0, 0.5]], "relaxed_in": "r²SCAN", "starting_structure": "a calculated one from the Alexandria database"}, "values": {"unscreened_plasma_energy_of_free_electrons_eV": 3.52, "polarisation_of_plasmon_and_onset": "along c", "lowest_plasmon_eV": 16.79, "interband_onset_eV": null, "reflectance_percent": {"450 nm": 47, "550 nm": 48, "633 nm": 51, "650 nm": 52}, "permittivity_at_633_nm": {"ε1": 0.6, "ε2": 18}, "interband_ε2": {"0.5 eV": 52, "0.75 eV": 43, "1 eV": 31, "1.25 eV": 26, "1.5 eV": 22, "2 eV": 17, "3 eV": 12, "5 eV": 11}, "colour_CIELAB": {"L*": 75, "a*": 2, "b*": 2, "C*": 3}, "sunlight_absorbed_by_an_opaque_piece_percent": 45, "daylight_through_a_10_nm_film_percent": 28, "width_of_hyperbolic_range_eV": null, "absorption_of_a_small_sphere_in_water_um2_per_um3": {"400 to 700 nm": 16, "700 to 1350 nm": 5.9}, "mean_interband_ε2_from_800_to_2500_nm": 33}, "ground_state": {"method": "r²SCAN", "program": "dft", "energy_above_hull_meV_per_atom": 68, "magnetic_order": "antiferromagnetic"}, "notes_on_the_results": {"notes": ["The free electrons' plasma energy is 3.52 eV (3.0 across c and 4.4 along c). The plasmon is given for light polarised along c, where the crystal conducts best. That polarisation's ε₁ first rises through zero at 1.74 eV, but with an ε₂ of 18 that is too damped to count as a plasmon. The lowest zero that is sharp, or has little loss, is the plasmon at 16.79 eV.", "For light polarised along c, the ε₂ of the transitions between bands is already over 1 at 0.3 eV, the lowest energy that is looked at, so no onset is given. A clear window, in which it stays under 1 just above the plasmon, is looked for only where the plasmon lies under 5 eV.", "At 633 nm, by axis, ε is 0.92 + 19i across c and −0.04 + 16i along c. Depending on the polarisation, the reflectance runs from 49 to 55%, a contrast of 5 points by the unrounded values.", "The absorption of a small sphere of it in water has no strong, clear peak between 0.5 and 5 eV, but rises to 43 μm² per μm³ by 5 eV. The sphere's plasmon needs ε₁ near −3.5 and a small ε₂.", "From 0.57 eV to 1.19 eV, ε₁ is negative for one polarisation and positive for another, and that is the widest of several such stretches. But to count as hyperbolic it has to be larger in size than ε₂ in both, and no such range is 0.05 eV wide. Within that stretch it comes nearest at 0.68 eV, where ε is 5.6 + 47i across c and −32 + 45i along c.", "The order of its spins splits polarisations that the structure makes alike, so its contrast between polarisations and any hyperbolic range may owe something to that order, and aren't given as values.", "The remaining notes are on the crystal's structure and ground state.", "In its magnetic order, a distortion strains the crystal by up to 0.9%, which is averaged out in the structure that is given."]}, "run_times": {"this_property": ["r²SCAN single point with independent-particle optics (12 atoms, 600 k-points, 136 bands, k·p interpolation between the k-points, spin-polarised): 91 s on 16 vCPUs (AMD EPYC)."]}}